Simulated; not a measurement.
{"formula": "Pb2GdAl3O8", "space_group": "Pn-3m", "property": "phonon spectrum", "method": {"name": "harmonic phonons by finite displacements in r²SCAN", "program": "Our DFT code for the forces and phonopy 4.13 for the interpolation, with our own scripts for the force constants and sums", "known_error": "In our tests of r²SCAN, 11 of 136 crystals with a measured structure had an imaginary mode, and in 7 crystals whose lowest mode was at 20i to 73i cm⁻¹, VASP's lay within 9 cm⁻¹ of it."}, "notes": ["The force constants are from frozen waves at 4 distinct wavevectors, on a superlattice that is at least 18 Å across.", "The LO–TO splitting is from Born charges and ε∞ found by perturbation theory in our DFT code with PBEsol, on the crystal as relaxed in PBEsol, so the longitudinal modes and the highest frequency are less sure than the rest.", "The zone's boundary is listed only where a wave doubles the cell.", "The dispersion's lines are in the reciprocal axes of the conventional cell, and run from Γ up to the wave that doubles the primitive cell. A point with * is interpolated, which is least sure for the lowest branches, and can make a real mode imaginary. At ζ = 0 the longitudinal modes have their shift for that direction. Only the lowest and the highest modes are listed, and … stands for the rest.", "A negative frequency is an imaginary one.", "The vibrations are calculated without spin–orbit coupling, which can shift them with such heavy atoms.", "The remaining notes are on the crystal's structure and ground state.", "The gap in r²SCAN is typically 20 to 30% too narrow, by our tests.", "With spin–orbit coupling a gap in r²SCAN is usually too narrow, so it needn't be nearer the real one than the gap without.", "r²SCAN can choose the wrong magnetic order, or give one to a crystal that really has none."], "caution": "Some of these results are doubtful; see the notes after them.", "values": {"has_imaginary_modes": true, "most_imaginary_frequency_cm-1": -37, "most_imaginary_at": "R", "highest_frequency_cm-1": 997, "optical_frequencies_at_gamma_cm-1": [29, 29, 29, 35, 48, 48, 48, 48, 48, 48, 52, 52, 52, 62, 62, 62, 73, 73, 80, 80, 86, 86, 86, 88, 88, 88, 93, 93, 93, 104, 104, 104, 109, 109, 109, 110, 110, 110, 120, 121, 121, 147, 159, 159, 159, 163, 163, 163, 173, 183, 183, 183, 189, 189, 189, 196, 205, 205, 215, 215, 215, 242, 242, 242, 256, 256, 262, 262, 262, 265, 265, 265, 273, 273, 273, 274, 274, 274, 299, 299, 312, 313, 313, 317, 317, 330, 330, 330, 330, 330, 330, 348, 348, 348, 373, 373, 373, 379, 379, 379, 381, 381, 381, 382, 382, 382, 395, 395, 398, 398, 400, 400, 400, 413, 424, 472, 472, 472, 476, 486, 486, 503, 503, 503, 533, 547, 547, 547, 558, 576, 576, 576, 591, 591, 591, 663, 663, 663, 671, 671, 671, 860, 881, 881, 881, 904, 904, 904, 923, 923, 923, 933, 933, 941, 955, 955, 957, 957, 957, 989, 989, 989, 992, 992, 992], "frequencies_at_zone_boundary_cm-1": {"R": [-37, -37, 38, 38, 38, 46, 46, 46, 48, 48, 48, 56, 56, 56, 71, 71, 80, 80, 82, 83, 83, 83, 83, 83, 83, 87, 91, 91, 104, 104, 104, 109, 109, 109, 113, 113, 113, 125, 125, 130, 134, 134, 134, 137, 137, 144, 152, 152, 152, 161, 161, 161, 162, 162, 169, 169, 169, 191, 195, 195, 195, 208, 208, 208, 221, 221, 221, 260, 260, 260, 261, 261, 261, 265, 291, 291, 299, 299, 299, 301, 303, 303, 307, 307, 307, 316, 316, 316, 329, 329, 329, 332, 332, 332, 339, 342, 342, 342, 351, 364, 364, 364, 373, 373, 373, 375, 375, 402, 402, 406, 406, 406, 411, 411, 411, 444, 444, 444, 459, 459, 459, 485, 503, 503, 503, 511, 511, 511, 516, 566, 566, 566, 574, 574, 574, 617, 617, 621, 621, 621, 642, 665, 665, 742, 871, 871, 871, 891, 896, 896, 896, 917, 917, 949, 949, 949, 955, 955, 955, 961, 961, 977, 977, 977, 979, 989, 989, 989], "M": [29, 29, 32, 32, 39, 39, 41, 41, 46, 46, 52, 52, 56, 56, 61, 61, 70, 70, 70, 70, 78, 78, 82, 82, 85, 85, 89, 89, 93, 93, 97, 97, 103, 103, 105, 105, 113, 113, 116, 116, 118, 118, 124, 124, 135, 135, 163, 163, 168, 168, 172, 172, 175, 175, 179, 179, 192, 192, 204, 204, 212, 212, 227, 227, 229, 229, 241, 241, 251, 251, 263, 263, 266, 266, 276, 276, 278, 278, 296, 296, 297, 297, 299, 299, 304, 304, 310, 310, 317, 317, 332, 332, 333, 333, 350, 350, 355, 355, 359, 359, 368, 368, 386, 386, 387, 387, 398, 398, 402, 402, 402, 402, 412, 412, 425, 425, 435, 435, 467, 467, 468, 468, 470, 470, 511, 511, 518, 518, 538, 538, 562, 562, 587, 587, 593, 593, 612, 612, 626, 626, 647, 647, 707, 707, 870, 870, 877, 877, 905, 905, 910, 910, 931, 931, 938, 938, 954, 954, 959, 959, 974, 974, 978, 978, 984, 984, 994, 994], "X": [31, 31, 31, 31, 42, 42, 43, 43, 45, 45, 50, 50, 55, 55, 63, 63, 76, 76, 78, 78, 78, 78, 80, 80, 86, 86, 91, 91, 105, 105, 105, 105, 108, 108, 111, 111, 117, 117, 118, 118, 120, 120, 128, 128, 137, 137, 138, 138, 156, 156, 160, 160, 172, 172, 182, 182, 182, 182, 189, 189, 206, 206, 239, 239, 241, 241, 247, 247, 248, 248, 264, 264, 265, 265, 272, 272, 276, 276, 277, 277, 304, 304, 304, 304, 316, 316, 316, 316, 324, 324, 328, 328, 347, 347, 356, 356, 357, 357, 357, 357, 372, 372, 382, 382, 391, 391, 392, 392, 397, 397, 410, 410, 411, 411, 420, 420, 423, 423, 432, 432, 460, 460, 510, 510, 515, 515, 518, 518, 541, 541, 563, 563, 576, 576, 580, 580, 609, 609, 632, 632, 669, 669, 689, 689, 869, 869, 881, 881, 908, 908, 919, 919, 926, 926, 933, 933, 947, 947, 962, 962, 978, 978, 979, 979, 979, 979, 997, 997]}, "dispersion_cm-1": {"(ζ, 0, 0)": {"ζ = 0": [0, 0, 0, 29, 29, 30, 35, 48, 48, 48, 48, 48, 48, 52, 52, 52, 62, 62, 68, 73, 73, 80, 80, 86, 86, 86, 88, 88, 88, 93, 93, 93, "…", 946, 955, 955, 957, 957, 957, 989, 989, 989, 992, 992, 992], "ζ = 1/4*": [23, 23, 32, 32, 36, 38, 39, 42, 42, 48, 48, 49, 52, 57, 57, 61, 66, 66, 74, 74, 75, "…", 966, 983, 983, 987, 988, 996, 996], "ζ = 1/2": [31, 31, 31, 31, 42, 42, 43, 43, 45, 45, 50, 50, 55, 55, 63, 63, 76, 76, 78, 78, 78, 78, 80, 80, 86, 86, 91, 91, 105, 105, 105, 105, "…", 962, 962, 978, 978, 979, 979, 979, 979, 997, 997]}, "(ζ, ζ, 0)": {"ζ = 0": [0, 0, 0, 29, 29, 30, 35, 48, 48, 48, 48, 48, 48, 52, 52, 52, 62, 62, 68, 73, 73, 80, 80, 86, 86, 86, 88, 88, 88, 93, 93, 93, "…", 946, 955, 955, 957, 957, 957, 989, 989, 989, 992, 992, 992], "ζ = 1/4*": [14, 26, 28, 31, 35, 40, 41, 44, 48, 48, 51, 52, 54, 54, 60, "…", 982, 987, 988, 995, 996], "ζ = 1/2": [29, 29, 32, 32, 39, 39, 41, 41, 46, 46, 52, 52, 56, 56, 61, 61, 70, 70, 70, 70, 79, 79, 82, 82, 85, 85, 89, 89, 93, 93, "…", 959, 959, 974, 974, 978, 978, 984, 984, 994, 994]}, "(ζ, ζ, ζ)": {"ζ = 0": [0, 0, 0, 29, 29, 30, 35, 48, 48, 48, 48, 48, 48, 52, 52, 52, 62, 62, 68, 73, 73, 80, 80, 86, 86, 86, 88, 88, 88, 93, 93, 93, "…", 946, 955, 955, 957, 957, 957, 989, 989, 989, 992, 992, 992], "ζ = 1/4*": [28, 28, 31, 32, 32, 43, 44, 44, 46, 48, 51, 51, 54, 56, 56, 67, 67, 73, 75, 75, 79, 79, 82, 82, "…", 970, 974, 974, 986, 990, 994, 994], "ζ = 1/2": [-37, -37, 38, 38, 38, 46, 46, 46, 48, 48, 48, 56, 56, 56, 71, 71, 80, 80, 82, 83, 83, 83, 83, 83, 83, 87, 91, 91, 104, 104, 104, 109, 109, 109, 113, 113, 113, "…", 955, 955, 955, 961, 961, 977, 977, 977, 979, 989, 989, 989]}}, "density_of_states": {"bin_width_cm-1": 50, "percent_of_modes": [6, 12, 10, 7, 5, 9, 8, 8, 6, 3, 4, 4, 3, 2, 0, 0, 0, 3, 5, 7], "percent_imaginary": 0.1}, "mean_frequency_cm-1": null, "zero_point_energy_meV_per_atom": null, "vibrational_entropy_J_per_K_mol_atoms": null, "isochoric_heat_capacity_J_per_K_mol_atoms": null}, "structure": {"origin_choice": 2, "cell": {"a": 9.484}, "sites": [["Pb", "8e", 0.3836, 0.3836, 0.3836], ["Gd", "4b", 0, 0, 0], ["Al", "12f", 0.5, 0.25, 0.75], ["O", "8e", 0.1393, 0.1393, 0.1393], ["O", "24k", 0.0923, 0.0923, 0.7641]], "relaxed_in": "r²SCAN", "starting_structure": "a measured one from the Crystallography Open Database"}, "ground_state": {"method": "r²SCAN", "program": "our DFT code", "energy_above_hull_meV_per_atom": 22, "magnetic_order": "ferromagnetic", "kind_of_order_is_decided_in_this_method": false}, "notes_on_the_results": {"notes": ["There are imaginary modes at 1 of the 4 wavevectors that were calculated. The lowest calculated mode is 37i cm⁻¹ at R. It has 81% of its kinetic energy on O and 16% on Al. O moves furthest. So the crystal would distort at 0 K, unless zero-point motion prevents it. Heat can make such a structure stable, which harmonic phonons can't show.", "The optical frequencies at Γ are without the shift of the longitudinal modes, which takes none above the highest.", "The sums over the modes don't count as values, since they need every mode to be real. With every imaginary mode, which is 0.1% of all, taken as a real one of the same size, the sums over the zone give a mean frequency of 370 cm⁻¹, a zero-point energy of 68.8 meV per atom, and at 298 K an entropy of 23.5 and a heat capacity of 18.7 J/(K·mol of atoms). The lowest gap in the spectrum runs from 742 to 860 cm⁻¹.", "The forces are those of its calculated ferromagnetic order at 0 K.", "The remaining notes are on the crystal's structure and ground state.", "The magnetic order is undecided, since the lowest states are too close to rank with confidence.", "The ground state's band edges weren't searched for again with spin–orbit coupling, so its gap with that may be too wide."]}, "run_times": {"this_property": ["Our DFT code, r²SCAN single point, 44 runs (spin-polarised): from 23 s (56 atoms, 16 k-points) to 2.4 min (112 atoms, 8 k-points) on 16 vCPUs (AMD EPYC), summing to 60 min.", "Our DFT code, PBEsol single point, 2 runs (56 atoms, spin-polarised): 11 s (3×3×3 k-mesh) and 19 s (54 k-points) on 16 vCPUs (AMD EPYC).", "Our DFT code, PBEsol relaxation (56 atoms, 3×3×3 k-mesh, spin-polarised, 6 steps): 18 s on 16 vCPUs (AMD EPYC).", "Our DFT code, PBEsol single point with band energies, 2 runs (56 atoms, 54 k-points, spin-polarised): 19 s (bands at 4 k-points) and 34 s (bands at 16 k-points) on 16 vCPUs (AMD EPYC).", "Our DFT code, PBEsol DFPT permittivity and Born charges with their ground state (56 atoms, 3×3×3 k-mesh, further k-points of its own for the field's response, spin-polarised): 91 s on 16 vCPUs (AMD EPYC).", "phonopy, phonon spectrum and thermal properties from given force constants (56 atoms): 7 s on 4 vCPUs (AMD EPYC).", "phonopy, phonon density of states from given force constants (56 atoms): 3 s on 4 vCPUs (AMD EPYC).", "phonopy, phonon dispersion from given force constants (56 atoms): 2 s on 4 vCPUs (AMD EPYC).", "Together these used 17 vCPU-hours."]}}